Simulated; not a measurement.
{"formula": "Al(OH)2Br·2H2O", "space_group": "C2/c", "property": "infrared spectrum", "method": {"name": "r²SCAN+rVV10, from the harmonic vibrations at Γ and the Born charges, with the response to a field in r²SCAN", "program": "dft", "known_error": "In our tests of r²SCAN on 200 measured infrared and Raman lines of 41 crystals, half of the frequencies were within 1.6% and nine in ten within 7%, soft ones worst, but no intensity was compared with a measurement."}, "notes": ["By symmetry, the optical modes are 17Ag + 19Bg, seen in Raman spectra alone; and 16Au + 17Bu, seen in infrared spectra alone.", "Only a few kinds of bond are examined in naming a mode's motion, so it may also stretch others.", "The lines are at their harmonic, transverse frequencies. Stability away from Γ wasn't calculated. Intensities are areas, averaged over directions and for a mole of the formula as it's written. A relative one has the largest as 100, and is null where symmetry forbids the line. Brackets give the direction of the field that is absorbed. Only the main shares of the kinetic energy are given.", "Harmonic stretches of bonds to H lie several per cent above the real ones.", "The remaining notes are on the crystal's structure and ground state.", "The gap in r²SCAN+rVV10 is typically 20 to 30% too narrow, by our tests."], "caution": "Some of these results are doubtful; see the notes after them.", "values": {"infrared_active_lines": 33, "strongest_line_cm-1": 3493, "its_intensity_km_per_mol": 2642, "total_intensity_km_per_mol": 10808, "highest_polar_longitudinal_frequency_cm-1": 3756, "lines": [{"frequency_cm-1": 23, "symmetry": "Bg", "relative_intensity": null, "raman_active": true, "kinetic_energy": "Br 71%, O 24%"}, {"frequency_cm-1": 67, "symmetry": "Ag", "relative_intensity": null, "raman_active": true, "kinetic_energy": "Br 97%"}, {"frequency_cm-1": 90, "symmetry": "Bu (⊥ b)", "relative_intensity": 0, "raman_active": false, "kinetic_energy": "Br 41%, O 40%, Al 17%"}, {"frequency_cm-1": 91, "symmetry": "Au (∥ b)", "relative_intensity": 0, "raman_active": false, "kinetic_energy": "Br 51%, O 33%"}, {"frequency_cm-1": 91, "symmetry": "Bg", "relative_intensity": null, "raman_active": true, "kinetic_energy": "Br 94%"}, {"frequency_cm-1": 101, "symmetry": "Bu (⊥ b)", "relative_intensity": 0, "raman_active": false, "kinetic_energy": "O 48%, Br 40%"}, {"frequency_cm-1": 119, "symmetry": "Bg", "relative_intensity": null, "raman_active": true, "kinetic_energy": "O 66%, Br 25%"}, {"frequency_cm-1": 153, "symmetry": "Bu (⊥ b)", "relative_intensity": 3, "raman_active": false, "kinetic_energy": "O 58%, Br 26%"}, {"frequency_cm-1": 189, "symmetry": "Au (∥ b)", "relative_intensity": 0, "raman_active": false, "kinetic_energy": "O 82%", "motion": "shifts H₂O groups"}, {"frequency_cm-1": 189, "symmetry": "Bg", "relative_intensity": null, "raman_active": true, "kinetic_energy": "O 80%", "motion": "shifts H₂O groups"}, {"frequency_cm-1": 197, "symmetry": "Ag", "relative_intensity": null, "raman_active": true, "kinetic_energy": "O 84%", "motion": "shifts H₂O groups"}, {"frequency_cm-1": 217, "symmetry": "Ag", "relative_intensity": null, "raman_active": true, "kinetic_energy": "O 87%", "motion": "shifts H₂O groups"}, {"frequency_cm-1": 217, "symmetry": "Bu (⊥ b)", "relative_intensity": 0, "raman_active": false, "kinetic_energy": "O 76%", "motion": "shifts H₂O groups"}, {"frequency_cm-1": 222, "symmetry": "Bg", "relative_intensity": null, "raman_active": true, "kinetic_energy": "O 86%"}, {"frequency_cm-1": 263, "symmetry": "Bg", "relative_intensity": null, "raman_active": true, "kinetic_energy": "Al 49%, O 35%, H 16%"}, {"frequency_cm-1": 272, "symmetry": "Ag", "relative_intensity": null, "raman_active": true, "kinetic_energy": "O 84%"}, {"frequency_cm-1": 281, "symmetry": "Au (∥ b)", "relative_intensity": 3, "raman_active": false, "kinetic_energy": "O 78%, H 20%", "motion": "shifts H₂O groups"}, {"frequency_cm-1": 310, "symmetry": "Au (∥ b)", "relative_intensity": 6, "raman_active": false, "kinetic_energy": "O 74%"}, {"frequency_cm-1": 312, "symmetry": "Bu (⊥ b)", "relative_intensity": 4, "raman_active": false, "kinetic_energy": "O 77%"}, {"frequency_cm-1": 326, "symmetry": "Ag", "relative_intensity": null, "raman_active": true, "kinetic_energy": "O 45%, Al 43%"}, {"frequency_cm-1": 358, "symmetry": "Bg", "relative_intensity": null, "raman_active": true, "kinetic_energy": "H 79%, O 16%"}, {"frequency_cm-1": 375, "symmetry": "Bg", "relative_intensity": null, "raman_active": true, "kinetic_energy": "O 47%, H 44%"}, {"frequency_cm-1": 386, "symmetry": "Bu (⊥ b)", "relative_intensity": 0, "raman_active": false, "kinetic_energy": "O 73%, H 20%", "motion": "shifts H₂O groups"}, {"frequency_cm-1": 397, "symmetry": "Bu (⊥ b)", "relative_intensity": 2, "raman_active": false, "kinetic_energy": "H 88%", "motion": "turns H₂O groups"}, {"frequency_cm-1": 403, "symmetry": "Bg", "relative_intensity": null, "raman_active": true, "kinetic_energy": "H 80%, O 17%", "motion": "turns OH groups"}, {"frequency_cm-1": 406, "symmetry": "Ag", "relative_intensity": null, "raman_active": true, "kinetic_energy": "H 81%, O 19%"}, {"frequency_cm-1": 424, "symmetry": "Au (∥ b)", "relative_intensity": 1, "raman_active": false, "kinetic_energy": "O 68%, H 29%"}, {"frequency_cm-1": 426, "symmetry": "Ag", "relative_intensity": null, "raman_active": true, "kinetic_energy": "O 70%, H 26%", "motion": "shifts OH groups"}, {"frequency_cm-1": 447, "symmetry": "Au (∥ b)", "relative_intensity": 7, "raman_active": false, "kinetic_energy": "H 63%, O 36%"}, {"frequency_cm-1": 465, "symmetry": "Ag", "relative_intensity": null, "raman_active": true, "kinetic_energy": "H 97%"}, {"frequency_cm-1": 485, "symmetry": "Bu (⊥ b)", "relative_intensity": 2, "raman_active": false, "kinetic_energy": "H 93%", "motion": "turns OH groups"}, {"frequency_cm-1": 500, "symmetry": "Bg", "relative_intensity": null, "raman_active": true, "kinetic_energy": "Al 54%, O 39%"}, {"frequency_cm-1": 519, "symmetry": "Ag", "relative_intensity": null, "raman_active": true, "kinetic_energy": "O 56%, Al 33%", "motion": "stretches Al–O"}, {"frequency_cm-1": 527, "symmetry": "Au (∥ b)", "relative_intensity": 7, "raman_active": false, "kinetic_energy": "H 42%, O 41%, Al 17%", "motion": "stretches Al–O"}, {"frequency_cm-1": 538, "symmetry": "Au (∥ b)", "relative_intensity": 0, "raman_active": false, "kinetic_energy": "H 66%, O 21%"}, {"frequency_cm-1": 553, "symmetry": "Bu (⊥ b)", "relative_intensity": 10, "raman_active": false, "kinetic_energy": "O 41%, H 33%, Al 26%", "motion": "stretches Al–O"}, {"frequency_cm-1": 573, "symmetry": "Bg", "relative_intensity": null, "raman_active": true, "kinetic_energy": "O 61%, Al 30%", "motion": "shifts OH groups"}, {"frequency_cm-1": 590, "symmetry": "Au (∥ b)", "relative_intensity": 9, "raman_active": false, "kinetic_energy": "O 64%, H 28%", "motion": "shifts OH groups"}, {"frequency_cm-1": 610, "symmetry": "Bu (⊥ b)", "relative_intensity": 21, "raman_active": false, "kinetic_energy": "H 52%, Al 27%, O 22%", "motion": "stretches Al–O"}, {"frequency_cm-1": 629, "symmetry": "Bu (⊥ b)", "relative_intensity": 1, "raman_active": false, "kinetic_energy": "H 52%, O 25%, Al 22%", "motion": "stretches Al–O"}, {"frequency_cm-1": 638, "symmetry": "Ag", "relative_intensity": null, "raman_active": true, "kinetic_energy": "O 85%", "motion": "shifts OH groups"}, {"frequency_cm-1": 647, "symmetry": "Bg", "relative_intensity": null, "raman_active": true, "kinetic_energy": "H 79%, O 21%", "motion": "turns H₂O groups"}, {"frequency_cm-1": 663, "symmetry": "Au (∥ b)", "relative_intensity": 0, "raman_active": false, "kinetic_energy": "H 76%, O 18%", "motion": "turns H₂O groups"}, {"frequency_cm-1": 700, "symmetry": "Ag", "relative_intensity": null, "raman_active": true, "kinetic_energy": "H 84%, O 15%", "motion": "turns H₂O groups"}, {"frequency_cm-1": 704, "symmetry": "Bg", "relative_intensity": null, "raman_active": true, "kinetic_energy": "O 43%, Al 29%, H 28%", "motion": "stretches Al–O"}, {"frequency_cm-1": 713, "symmetry": "Bg", "relative_intensity": null, "raman_active": true, "kinetic_energy": "H 70%, O 21%", "motion": "turns H₂O groups"}, {"frequency_cm-1": 749, "symmetry": "Ag", "relative_intensity": null, "raman_active": true, "kinetic_energy": "H 83%", "motion": "turns H₂O groups"}, {"frequency_cm-1": 762, "symmetry": "Au (∥ b)", "relative_intensity": 0, "raman_active": false, "kinetic_energy": "H 85%", "motion": "turns H₂O groups"}, {"frequency_cm-1": 791, "symmetry": "Bu (⊥ b)", "relative_intensity": 4, "raman_active": false, "kinetic_energy": "H 62%, Al 22%, O 15%", "motion": "turns H₂O groups"}, {"frequency_cm-1": 922, "symmetry": "Ag", "relative_intensity": null, "raman_active": true, "kinetic_energy": "H 87%", "motion": "turns OH groups"}, {"frequency_cm-1": 938, "symmetry": "Bu (⊥ b)", "relative_intensity": 13, "raman_active": false, "kinetic_energy": "H 87%", "motion": "turns OH groups"}, {"frequency_cm-1": 951, "symmetry": "Bg", "relative_intensity": null, "raman_active": true, "kinetic_energy": "H 84%, O 15%", "motion": "turns OH groups"}, {"frequency_cm-1": 966, "symmetry": "Au (∥ b)", "relative_intensity": 3, "raman_active": false, "kinetic_energy": "H 86%", "motion": "turns OH groups"}, {"frequency_cm-1": 1629, "symmetry": "Bu (⊥ b)", "relative_intensity": 13, "raman_active": false, "kinetic_energy": "H 93%", "motion": "bends H₂O groups"}, {"frequency_cm-1": 1644, "symmetry": "Au (∥ b)", "relative_intensity": 3, "raman_active": false, "kinetic_energy": "H 93%", "motion": "bends H₂O groups"}, {"frequency_cm-1": 1644, "symmetry": "Bg", "relative_intensity": null, "raman_active": true, "kinetic_energy": "H 93%", "motion": "bends H₂O groups"}, {"frequency_cm-1": 1654, "symmetry": "Ag", "relative_intensity": null, "raman_active": true, "kinetic_energy": "H 93%", "motion": "bends H₂O groups"}, {"frequency_cm-1": 3411, "symmetry": "Bu (⊥ b)", "relative_intensity": 55, "raman_active": false, "kinetic_energy": "H 95%", "motion": "stretches O–H"}, {"frequency_cm-1": 3417, "symmetry": "Bg", "relative_intensity": null, "raman_active": true, "kinetic_energy": "H 94%", "motion": "stretches O–H"}, {"frequency_cm-1": 3438, "symmetry": "Ag", "relative_intensity": null, "raman_active": true, "kinetic_energy": "H 94%", "motion": "stretches O–H"}, {"frequency_cm-1": 3442, "symmetry": "Au (∥ b)", "relative_intensity": 55, "raman_active": false, "kinetic_energy": "H 96%", "motion": "stretches O–H"}, {"frequency_cm-1": 3493, "symmetry": "Bu (⊥ b)", "relative_intensity": 100, "raman_active": false, "kinetic_energy": "H 94%", "motion": "stretches O–H"}, {"frequency_cm-1": 3498, "symmetry": "Bg", "relative_intensity": null, "raman_active": true, "kinetic_energy": "H 94%", "motion": "stretches O–H"}, {"frequency_cm-1": 3528, "symmetry": "Ag", "relative_intensity": null, "raman_active": true, "kinetic_energy": "H 95%", "motion": "stretches O–H"}, {"frequency_cm-1": 3548, "symmetry": "Au (∥ b)", "relative_intensity": 14, "raman_active": false, "kinetic_energy": "H 93%", "motion": "stretches O–H antisymmetrically"}, {"frequency_cm-1": 3708, "symmetry": "Bg", "relative_intensity": null, "raman_active": true, "kinetic_energy": "H 94%", "motion": "stretches O–H"}, {"frequency_cm-1": 3717, "symmetry": "Bu (⊥ b)", "relative_intensity": 59, "raman_active": false, "kinetic_energy": "H 94%", "motion": "stretches O–H"}, {"frequency_cm-1": 3737, "symmetry": "Au (∥ b)", "relative_intensity": 10, "raman_active": false, "kinetic_energy": "H 94%", "motion": "stretches O–H"}, {"frequency_cm-1": 3741, "symmetry": "Ag", "relative_intensity": null, "raman_active": true, "kinetic_energy": "H 94%", "motion": "stretches O–H"}]}, "structure": {"cell": {"a": 9.068, "b": 13.168, "c": 5.142, "beta": 122.93}, "sites": [["Al", "4e", 0, 0.0502, 0.25], ["O", "8f", 0.1312, 0.0403, 0.6764], ["O", "8f", 0.1448, 0.1639, 0.2708], ["H", "8f", 0.0902, 0.2162, 0.1094], ["H", "8f", 0.2386, 0.0741, 0.8271], ["H", "8f", 0.2576, 0.1493, 0.2962], ["Br", "4e", 0, 0.6553, 0.25]], "relaxed_in": "r²SCAN+rVV10", "starting_structure": "a measured one from the Crystallography Open Database"}, "ground_state": {"method": "r²SCAN+rVV10", "program": "dft", "energy_above_hull_meV_per_atom": 3, "magnetic_order": "none"}, "notes_on_the_results": {"notes": ["The Born charges, as means over directions and each element's atoms, are 2.94 for Al, −1.33 for O, 0.58 for H and −1.14 for Br. A line's dipole needn't follow from the mean Born charges, since their principal values run from −1.74 to −0.80 for O and from 0.27 to 1.22 for H.", "The lowest vibration at Γ, at 23 cm⁻¹, is too near zero to tell whether the crystal would distort."]}, "run_times": {"this_property": ["r²SCAN+rVV10 finite-difference Γ-point phonons with their ground state (24 atoms, 45 k-points): 3.1 min on 16 vCPUs (Intel Xeon).", "r²SCAN DFPT permittivity and Born charges with their ground state (24 atoms, 45 k-points, further k-points of its own for the field's response): 10 s on 16 vCPUs (AMD EPYC).", "Together these used 52 vCPU-minutes."]}}